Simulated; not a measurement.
{"formula": "Sc2Co3Al", "space_group": "P6_3/mmc", "property": "magnetocrystalline anisotropy and orbital moments", "method": {"name": "r²SCAN with spin–orbit coupling, in the projected form, by second variation, summed by tetrahedra, without the spins' canting", "program": "dft", "known_error": "On 20 ferromagnetic metals in our tests, given their measured structures and orders, it had the measured easy direction for 16 and the anisotropy constant within a factor of two for 10, but another order can reverse its sign. r²SCAN has no unique form for spins that can tilt. On 60 random magnets with small cells, in the DFT code but with smearing, older PAW data and coarser k-meshes, the spin–orbit part in its multicollinear form, which we trust less, differed from the projected form's by a median of 21%, and had the other sign for 6."}, "notes": ["The anisotropy field is 2K/M, the magnetic hardness is √(K/μ₀M²), and the bound on the energy product is for a coercivity as large as that field.", "The anisotropy is for 0 K, and includes the dipolar energy. We haven't tested the orbital moments against measurements.", "The remaining notes are on the crystal's structure and ground state.", "r²SCAN can give a metal moments that are too large, or that the real one lacks, and can choose the wrong order."], "structure": {"cell": {"a": 4.972, "c": 8.207}, "sites": [["Sc", "4f", "1/3", "2/3", 0.0685], ["Co", "6h", 0.8271, 0.6542, 0.25], ["Al", "2a", 0, 0, 0]], "relaxed_in": "r²SCAN", "starting_structure": "a calculated one from the Alexandria database"}, "values": {"anisotropy_constant_MJ_per_m3": 0.2, "anisotropy_energy_meV_per_magnetic_atom": 0.037, "easy_axis": "c", "direction_is_clear_of_the_k_point_error": true, "anisotropy_field_T": 1.1, "magnetic_hardness_parameter": 1.06, "bound_on_the_energy_product_kJ_per_m3": 45, "spin_magnetisation_T": 0.48, "orbital_moments_μB": {"spins along c": {"Sc": -0.007, "Co": 0.075, "Al": -0.004}, "spins along a": {"Sc": -0.012, "Co": 0.072, "Al": -0.003}}}, "ground_state": {"method": "r²SCAN", "program": "dft", "energy_above_hull_meV_per_atom": 0, "magnetic_order": "ferromagnetic"}, "notes_on_the_results": {"notes": ["Spin–orbit coupling is added to the collinear state by second variation. In r²SCAN the spin moments within atomic spheres are Sc −0.28, Co 1.62 μB.", "The easy axis is c. Spins at right angles to it, along a, cost 0.0372 meV per magnetic atom more, so K = 0.204 MJ/m³, to within about 0.028 from the k-points and how they are summed.", "In meV per magnetic atom, the energy along a less that along c is made of +0.046 from spin–orbit coupling in second variation with smearing, +0.010 from removing the smearing and −0.019 from the dipolar fields between the atoms (without a sample's shape). Half the change in each element's spin–orbit energy is Sc −0.012, Co +0.053, Al +0.002. That splits what two elements cause together equally between them, and would add up to the first part if second order were exact.", "Orbital moments are means over a site's atoms, projected on orthogonalised (Löwdin) atomic orbitals, in second variation, and positive where parallel to the atom's spin.", "The dipolar part is summed over the spin density of the run without spin–orbit coupling. It leaves out each atom's field on itself, taking an atom to be all the points that lie nearest to it. With touching spheres as the atoms, it would be −0.017 meV per magnetic atom, in place of −0.019.", "In its projected form, r²SCAN sees the spin density only along the direction that is being tested, so a tilt of the spins away from that direction has no exchange field. Symmetry lets the spins cant when they lie along some of these directions. The projected form leaves out the energy of that canting, which can exceed the whole anisotropy, and reverse its sign.", "The finest k-mesh has 2,560 points. The directions' energies are summed on it by tetrahedra, which have no smearing but converge more slowly with the k-mesh. The density, the spin and orbital moments and the elements' shares have a Gaussian smearing of 0.1 eV. The PAW data and the cutoff, of 561 eV, are the defaults of the DFT code."]}, "run_times": {"this_property": ["r²SCAN single point (12 atoms, 320 k-points, spin-polarised): 73 s on 4 vCPUs (Intel Xeon).", "NumPy and SciPy, dipolar sum over the spin density: 19 s on 4 vCPUs (Intel Xeon).", "r²SCAN single point with force-theorem magnetic anisotropy, continued from the converged state (12 atoms, 320 k-points, 2,560-point k-mesh for the non-self-consistent bands, spin-polarised): 9.2 min on 4 vCPUs (Intel Xeon).", "Together these used 43 vCPU-minutes."]}}